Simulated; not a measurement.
{"formula": "ZnPdTeO6", "space_group": "P-31c", "property": "refractive index and optical absorption", "method": {"name": "r²SCAN by independent particles, moved to HSE06's gap, without excitons, local fields, phonons or spin–orbit coupling", "program": "dft", "known_error": "In our tests on 54 crystals with direct gaps over 1.2 eV, it missed the refractive index measured below the gap by 3% on average, while Abbe numbers were about a quarter too high, and absorption near the edge was often only half the measured."}, "notes": ["If p, d or f levels of Te form a band edge, spin–orbit coupling mixes them, which can brighten a weak or forbidden transition, though not one that parity forbids.", "If this gap lies between the filled and the empty d levels of Pd, excitations within that shell can absorb light far below it.", "The onsets share the error of HSE06's gap. We have no test on such crystals, and in our tests on nine compounds of Pd, Pt or Ir without moments, none an oxide, fluoride or chloride, HSE06 missed the measured gap by 0.3 eV on average, either way.", "Coordinates of k are in the reciprocal axes of the conventional cell.", "The remaining notes are on the crystal's structure and ground state.", "The gap of an oxide of Zn, Cd, In or tetravalent Sn in r²SCAN is often half the real one."], "values": {"refractive_index_at_long_wavelengths": 2.33, "electronic_permittivity": 5.43, "refractive_index_at_589_nm": 2.45, "refractive_index_at_589_nm_by_polarisation": {"across c": 2.55, "along c": 2.25}, "birefringence_at_long_wavelengths": 0.248, "birefringence_at_589_nm": 0.296, "abbe_number": 14, "onset_of_direct_absorption_at_1_per_μm_eV": 3.43, "onset_above_band_gap_eV": 0.18, "onset_of_direct_absorption_at_10_per_μm_eV": 3.69, "direct_absorption_at_589_nm_per_μm": 0, "efficiency_of_an_ideal_solar_cell_0.5_μm_thick_by_direct_absorption_percent": 1.6}, "structure": {"cell": {"a": 5.09, "c": 8.953}, "sites": [["Zn", "2b", 0, 0, 0], ["Pd", "2c", "1/3", "2/3", 0.25], ["Te", "2d", "2/3", "1/3", 0.25], ["O", "12i", 0.0083, 0.3547, 0.6316]], "relaxed_in": "r²SCAN", "starting_structure": "a calculated one from the Alexandria database"}, "ground_state": {"method": "r²SCAN", "program": "dft", "energy_above_hull_meV_per_atom": 0, "magnetic_order": "none"}, "notes_on_the_results": {"notes": ["Every transition is moved up by 1.35 eV, which makes the least direct gap 3.29 eV, as in HSE06. The band gap in HSE06 is 3.25 eV, and without phonons nothing is absorbed between the two.", "The transition across r²SCAN's least direct gap, at a point near k = (0.23, 0.23, 0.47), is forbidden or nearly so: its Kane energy 2|p|²/m is under 0.01 eV. The first transition at that point whose mean Kane energy is 1 eV or more lies 1.06 eV higher.", "The polarisations' onsets lie close together: their spread, from where one reaches 1 per μm to where all do, is 0.01 eV.", "Up to 10 eV, the mean ε₂, smoothed, has peaks of 6.8 at 5.0 eV and 8.5 at 6.0 eV."]}, "run_times": {"this_property": ["HSE06 single point with band energies (18 atoms, 48 k-points, bands at 4 k-points): 22 s on 16 vCPUs (AMD EPYC).", "r²SCAN single point with independent-particle optics, 2 runs (18 atoms, 96 k-points): 29 s (1 k-point for the optics, 35 empty bands) and 5.0 min (58 empty bands) on 4 vCPUs (AMD EPYC).", "Together these used 28 vCPU-minutes."]}}